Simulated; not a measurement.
{"formula": "MoPdPt4", "space_group": "C2/m", "property": "optical response and colour of a metal", "method": {"name": "r²SCAN", "program": "dft", "known_error": "In our tests on 21 metals, its reflectance near 633 nm missed the measured one by 4 percentage points in the median, but by 19 to 28 in copper, TiN and AuAl₂, and in an earlier test by 38 in VN."}, "notes": ["The spectrum is that of independent particles, without local fields or spin–orbit coupling. The free electrons' damping isn't calculated, but taken as 0.1 eV. The transitions between bands are smeared by 0.1 eV, and their lifetimes, which would smooth peaks and dips, are left out.", "A reflectance is a flat surface's at normal incidence, and the colour is that of its mirror reflection in daylight. They and ε are means over polarisations. The film is free-standing and has that mean ε, and the sunlight is AM1.5G. The sphere is far smaller than the wavelength, and a value for a range is a mean over photon energy.", "The lowest plasmon is taken as the first energy at which ε₁ rises through zero with an ε₂ under 2, or under 5 if that zero is sharp."], "values": {"unscreened_plasma_energy_of_free_electrons_eV": 4.52, "least_unscreened_plasma_energy_over_polarisations_eV": 3.96, "polarisation_of_plasmon_and_onset": "in the direction in which the crystal conducts best", "lowest_plasmon_eV": null, "interband_onset_eV": null, "reflectance_percent": {"450 nm": 70, "550 nm": 72, "633 nm": 68, "650 nm": 68}, "permittivity_at_633_nm": {"ε1": -7.4, "ε2": 43}, "interband_ε2": {"0.5 eV": 138, "0.75 eV": 79, "1 eV": 64, "1.25 eV": 55, "1.5 eV": 50, "2 eV": 43, "3 eV": 18, "5 eV": 6.8}, "plasmonic_quality_−ε1/ε2_at_633_nm": 0.17, "colour_CIELAB": {"L*": 87, "a*": -2, "b*": 0, "C*": 2}, "sunlight_absorbed_by_an_opaque_piece_percent": 29, "daylight_through_a_10_nm_film_percent": 9, "width_of_hyperbolic_range_eV": 0.0, "absorption_of_a_small_sphere_in_water_um2_per_um3": {"400 to 700 nm": 8.1, "700 to 1350 nm": 2.7}, "mean_interband_ε2_from_800_to_2500_nm": 71}, "structure": {"cell": {"a": 4.804, "b": 8.355, "c": 4.804, "beta": 109.77}, "sites": [["Mo", "2a", 0, 0, 0], ["Pd", "2d", 0, 0.5, 0.5], ["Pt", "4g", 0, 0.334, 0], ["Pt", "4h", 0, 0.162, 0.5]], "relaxed_in": "r²SCAN", "starting_structure": "a calculated one from the Alexandria database"}, "ground_state": {"method": "r²SCAN", "program": "dft", "energy_above_hull_meV_per_atom": 40, "magnetic_order": "none"}, "notes_on_the_results": {"notes": ["The free electrons' plasma energy is 4.52 eV (5.4 at 33° from a, 4.1 along b and 4.0 at 13° from c). The plasmon is given for light polarised in the direction in which the crystal conducts best. That polarisation's ε₁ first rises through zero at 7.94 eV, but with an ε₂ of 3.6 that is too damped to count as a plasmon. With such a loss a zero counts only if its width is under a fifth of its energy, and this one's width is 7.24 eV. That polarisation has no plasmon up to 24 eV.", "For light polarised in the direction in which the crystal conducts best, the ε₂ of the transitions between bands is already over 1 at 0.3 eV, the lowest energy that is looked at, so no onset is given.", "At 633 nm, depending on the polarisation, the reflectance runs from 68 to 70%, a contrast of 2 points.", "The absorption of a small sphere of it in water has no strong, clear peak between 0.5 and 5 eV, but rises to 73 μm² per μm³ by 5 eV. The sphere's plasmon needs ε₁ near −3.5 and a small ε₂.", "From 1.25 eV to 1.87 eV, ε₁ is negative for one polarisation and positive for another, and that is the widest of several such stretches. But to count as hyperbolic it has to be larger in size than ε₂ in both, and no such range is 0.05 eV wide. Within that stretch it comes nearest at 1.40 eV, where ε is −20 + 56i at 51° from a and 3.9 + 50i at 31° from c."]}, "run_times": {"this_property": ["r²SCAN single point with independent-particle optics (6 atoms, 9×9×9 k-mesh, 113 bands, k·p interpolation between the k-points): 2.5 min on 4 vCPUs (AMD EPYC)."]}}